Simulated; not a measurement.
{"formula": "Sr3Ni2Ga9", "space_group": "Immm", "property": "plasma frequency and Fermi velocity", "method": {"name": "r²SCAN", "program": "The DFT code and BoltzTraP2 26.3.1", "known_error": "In our tests on 28 metals, its plasma frequencies missed the measured ones by 13% in the median and were mostly too high, most of all in the magnets Fe and FeSn, at 1.7 and 2.6 times the measured."}, "notes": ["BoltzTraP2 interpolated the bands from 901 irreducible k-points. The sums over the Fermi surface are at 300 K, without spin–orbit coupling. The plasma frequency is Drude's, unscreened. All electrons are taken to have one mean free path λ, which isn't calculated. Correlations that make electrons heavier are left out."], "structure": {"cell": {"a": 4.241, "b": 10.614, "c": 12.375}, "sites": [["Sr", "2a", 0, 0, 0], ["Sr", "4i", 0, 0, 0.3094], ["Ni", "4h", 0, 0.2269, 0.5], ["Ga", "2d", 0.5, 0, 0.5], ["Ga", "8l", 0, 0.2873, 0.1134], ["Ga", "8l", 0, 0.3415, 0.3313]], "relaxed_in": "r²SCAN", "starting_structure": "a calculated one from the Alexandria database"}, "values": {"plasma_frequency_eV": 3.6, "rms_fermi_velocity_1e5_m_per_s": 4.83, "resistivity_times_mean_free_path_1e-16_ohm_m2": 19.6, "lowest_plasma_frequency_eV": 2.6, "highest_plasma_frequency_eV": 4.36, "resistivity_times_mean_free_path_along_best_axis_1e-16_ohm_m2": 14.0, "resistivity_times_mean_free_path_along_worst_axis_1e-16_ohm_m2": 33.4}, "ground_state": {"method": "r²SCAN", "program": "dft", "energy_above_hull_meV_per_atom": 114, "magnetic_order": "none"}, "notes_on_the_results": {"notes": ["The plasma frequency is 4.36 eV along a, 3.61 along b and 2.60 along c, with a root mean square of 3.60. On their own k-mesh, these sums have 0.42 states per eV and atom at the Fermi level.", "The resistivity times λ is 14.0 × 10⁻¹⁶ Ω m² along a, 19.3 along b and 33.4 along c, with a harmonic mean of 19.6."]}, "run_times": {"this_property": ["r²SCAN single point with band energies, 7 runs (14 atoms, 160 k-points): from 12 s (bands at 135 k-points) to 82 s (bands at 901 k-points) on 16 vCPUs, summing to 4.9 min.", "BoltzTraP2, band interpolation and Boltzmann transport, 4 runs (14 atoms, 7 bands): from 4 s (54 irreducible k-points) to 7 s (901 irreducible k-points) on 4 vCPUs (AMD EPYC), summing to 20 s.", "Together these used 80 vCPU-minutes."]}}